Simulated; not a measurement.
{"formula": "ScFe8Al3", "space_group": "P3m1", "property": "magnetic ground state among collinear orders", "method": {"name": "r²SCAN", "program": "dft", "known_error": "On metals of V to Ni other than oxides and halides in our tests, it told rightly whether a magnet has a net moment or is an antiferromagnet in 82 of 96, made strong magnets' net moments 14% too large on average, and gave moments to 13 of 22 that have no magnetic order. Its competing phases and elements may have used any of our builds. Put on one zero, their energies agreed within 0.13 meV per atom in nine of ten, but about one magnetic run in fifty ended in another state."}, "notes": ["The moments are spins alone, and a site's is that within a sphere whose radius is about 0.4 of its atom's shortest bond.", "A label such as Fe1 counts that element's sites, in the structure's order.", "r²SCAN puts the magnetic metals Cr, Fe and Co too low in energy beside many of their compounds, so one that has been made can seem unstable, most of all where that element is among its competing phases.", "Plain r²SCAN's moments in the antiferromagnetic metals that we tested were about right where the measured ones are large, but 1 to 2 μB too high where those are about 2 μB or less. Plain r²SCAN also gives moments, small or large, to many metals that have no magnetic order."], "caution": "Some of these results are doubtful; see the notes after them.", "values": {"magnetic_order": "antiferromagnetic", "kind_of_order_is_decided_in_this_method": false, "net_moment_μB_per_formula_unit": 0.0, "site_moments_μB": {"Sc": [0.47, -0.47], "Fe1": [2.55, -2.55], "Fe2": [2.46, -2.46], "Fe3": [2.45, -2.45], "Fe4": [2.42, -2.42], "Al2": [0.15, -0.15], "Al3": [0.06, -0.06]}, "list_of_orders": [{"order": "parallel spins", "energy_meV_per_magnetic_atom": 0}, {"order": "the ground state's order (spins opposed in all of the Fe2–Fe4 pairs at 2.39 Å, none of the Fe2–Fe3 pairs at 2.40 Å, none of the Fe1–Fe3 pairs at 2.44 Å and none of the Fe1–Fe4 pairs at 2.45 Å)", "energy_meV_per_magnetic_atom": 5.0}, {"order": "spins opposed in none of the Fe2–Fe4 pairs at 2.39 Å, none of the Fe2–Fe3 pairs at 2.40 Å, all of the Fe1–Fe3 pairs at 2.44 Å and none of the Fe1–Fe4 pairs at 2.45 Å", "energy_meV_per_magnetic_atom": 28}]}, "structure": {"cell": {"a": 4.862, "c": 7.76}, "sites": [["Sc", "1a", 0, 0, 0], ["Fe", "1b", "1/3", "2/3", 0.0637], ["Fe", "1b", "1/3", "2/3", 0.5624], ["Fe", "3d", 0.1642, 0.8358, 0.3213], ["Fe", "3d", 0.5049, 0.4951, 0.8096], ["Al", "1a", 0, 0, 0.6226], ["Al", "1c", "2/3", "1/3", 0.1353], ["Al", "1c", "2/3", "1/3", 0.4999]], "relaxed_in": "r²SCAN", "starting_structure": "a calculated one from the Alexandria database"}, "ground_state": {"method": "r²SCAN", "program": "dft", "energy_above_hull_meV_per_atom": 134}, "notes_on_the_results": {"notes": ["By their coarse meshes of k-points, the list's energies can be several meV off.", "The magnetic order is undecided, since the lowest states are too close to rank with confidence. One of them has a net moment of 18.0 μB per formula unit, and the values are for another. Spins are parallel out to 2.36 Å, and opposed in all of the Fe2–Fe4 pairs at 2.40 Å and in none of the Fe1–Fe4 pairs at 2.44 Å.", "This is the lowest state found from 20 collinear starts. The list's distances and energies, per Fe, are from rougher runs with fewer k-points, on the structure relaxed from parallel spins. With the two compared states relaxed and with the full k-points, this state lies 1.8 meV per Fe below parallel spins. The list leaves out further states, from +28 up."]}}